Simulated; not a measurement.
{"formula": "Cu2TiTe3", "space_group": "C2/m", "property": "point defect", "of": {"defect": "Ti vacancy"}, "method": {"name": "HSE06 supercell at one k-point, with the atoms held where r²SCAN left them after a search in PBEsol, and corrected for its size", "program": "VASP 6.6.1, with our DFT code for the band gap and the permittivities, our DFT code for the step to the valence-band top, and pydefect 0.10.1 for the correction", "known_error": "This sort of defect wasn't checked systematically, but donors' levels deeper than 0.1 eV were 0.3 eV from measured ones on average, and anion vacancies' 0.5 eV; those tests had no host whose gap r²SCAN closes. Any check of this hybrid's levels against measurement, here or in the notes, used r²SCAN's step from the supercell's highest filled level to the valence-band top. None was repeated with the hybrid's own step, which is used here. That step is calculated in our DFT code, and is taken to be the same in VASP."}, "notes": ["Charges from +2 to −4 were calculated, in a supercell of 48 atoms whose images lie 10.8 Å apart. There, at one mean-value k-point, away from Γ, VASP relaxed 37 defect structures with PBEsol, and then, with r²SCAN, the best at each charge that the defect held. A relaxation stops, often at its first step in the second functional, once it is predicted to gain under 4 meV more in the first or 8 meV in the second, and that gain is counted. One that runs out of steps may have up to 50 meV left. The size correction (after Kumagai and Oba) uses a static permittivity of 14 to 35 by axis, from our DFT code's perturbation theory with r²SCAN. That functional gives this crystal next to no gap, so the permittivity is a rough one, from a coarse k-mesh that avoids the points of high symmetry.", "A shallow level's depth isn't the hybrid's own, since the model takes its mass and permittivity from the study in r²SCAN.", "The remaining notes are on the crystal's structure and ground state.", "r²SCAN puts Cu's and Ag's filled d levels too high, so such a compound's gap is typically 0.6 to 1.1 eV too narrow, and can close."], "caution": "Some of these results are doubtful; see the notes after them.", "structure": {"cell": {"a": 19.987, "b": 4.003, "c": 7.179, "beta": 97.69}, "sites": [["Cu", "4i", 0.0456, 0, 0.1521], ["Cu", "4i", 0.2852, 0, 0.575], ["Ti", "4i", 0.3537, 0, 0.9393], ["Te", "4i", 0.0859, 0, 0.8317], ["Te", "4i", 0.2481, 0, 0.2117], ["Te", "4i", 0.4158, 0, 0.6369]], "relaxed_in": "r²SCAN", "starting_structure": "a measured one from the Crystallography Open Database"}, "values": {"host_band_gap_eV": 0.4, "stable_charges": [0, -1, -2, -3], "transition_levels": [{"charges": "0/-1", "above_valence_band_eV": 0.01, "below_conduction_band_eV": 0.38, "kind": "shallow acceptor"}, {"charges": "-1/-2", "above_valence_band_eV": 0.05, "below_conduction_band_eV": 0.34, "kind": "shallow acceptor"}, {"charges": "-2/-3", "above_valence_band_eV": 0.39, "below_conduction_band_eV": 0.0}]}, "ground_state": {"method": "r²SCAN", "program": "our DFT code", "energy_above_hull_meV_per_atom": 0, "magnetic_order": "none"}, "notes_on_the_results": {"notes": ["VASP then ran HSE06 on three of the defect's structures and on the perfect cell, with the atoms held. Those are the states that were stable in r²SCAN or might become so, and the hybrid hasn't tested any other charge. The valence-band top is the perfect cell's highest level, moved by HSE06's own step from its k-point to the true top, and the gap of 0.4 eV is HSE06's by our DFT code. Spin–orbit coupling is left out, and may narrow that gap by up to a few tenths of an eV. The step from the perfect cell's highest filled level to the valence-band top is 0.26 eV, by two HSE06 runs in our DFT code on r²SCAN's structures: the perfect supercell at its one k-point, and the crystal's own cell on a k-mesh. Having only one k-point shifts that level, usually downwards through the exact exchange, and counting the step from it cancels that error.", "A hybrid can put a charge's structures and spins in another order than r²SCAN does, and tends to favour bonds between anions. So any other one that r²SCAN had relaxed was to be repeated too, if by r²SCAN's differences of energy it would come within 0.2 eV of being stable in HSE06, within 0.5 eV at a charge that HSE06 hadn't yet run, or within 0.8 eV where it has more such bonds than r²SCAN's choice. None came so near.", "As the Fermi level rises through the gap, the defect's charge goes from 0 to −1, then −2, then −3. (0/−1) is shallow: no deeper state of its hole was found, and a hydrogen-like model with a calculated band mass of 0.43 free-electron masses binds it by roughly 0.013 eV. (−1/−2) is shallow: no deeper state of its hole was found, and a hydrogen-like model with a calculated band mass of 0.43 free-electron masses binds it by roughly 0.053 eV. (−2/−3) lies 0.39 eV above the valence-band top and 0.00 eV below the conduction-band bottom. No positive state was found to be stable in the gap.", "Counting from the valence-band top, the study from r²SCAN's energies, in the same gap, has (0/−1) shallow, about 0.013 eV from the valence-band top by a hydrogen-like model; (−1/−2) shallow, about 0.053 eV from the valence-band top by a hydrogen-like model.", "At a charge of −3, with one unpaired electron and 33% of the atoms' spin on one Te, its 6 nearest Te (at first 2.64 to 3.06 Å away) move by under 0.05 Å on average, and its 3 nearest Cu (at first 2.79 to 2.97 Å away) move by up to 0.1 Å outwards and 0.1 Å inwards. At a charge of −2, its 6 nearest Te (at first 2.64 to 3.06 Å away) move about 0.05 Å inwards, and its 3 nearest Cu (at first 2.79 to 2.97 Å away) move by up to 0.1 Å outwards and 0.1 Å inwards.", "At a charge of −2 or above, the vacancy's holes can bond the anions around it in many ways. So further starting structures brought those anions together, or moved one towards the empty site. The most promising new structures, if any, were also relaxed in r²SCAN, and count where it finds them clearly lower. A still lower one isn't ruled out. That near the conduction-band bottom, and at so high a charge, (−2/−3) may not lie in the gap at all, given the error of the correction for the cell's size.", "With so narrow a gap in r²SCAN the bands are far from parabolic, so the band mass is rough, and so is a shallow level's depth.", "The remaining notes are on the crystal's structure and ground state.", "Spin–orbit coupling takes the ground state's density of states at the Fermi level from 0.03 to 0.06 per eV per atom."]}, "run_times": {"this_property": ["Our DFT code, r²SCAN single point (12 atoms, 36 k-points): 7 s on 4 vCPUs (Intel Xeon 6975P-C).", "Our DFT code, HSE06 single point with band energies, 4 runs (12 atoms, 64 k-points): from 3.5 min (bands at 11 k-points) to 7.4 min (bands at 9 k-points) on 16 vCPUs, summing to 22 min.", "Our DFT code, HSE06 single point (12 atoms, 64 k-points): 2.6 min on 16 vCPUs (AMD EPYC).", "Our DFT code, r²SCAN single point with band energies (12 atoms, 80 k-points, bands at 4 k-points): 19 s on 4 vCPUs (AMD EPYC).", "Our DFT code, r²SCAN DFPT permittivity and Born charges with their ground state (12 atoms, 36 k-points): 3.2 min on 16 vCPUs (AMD EPYC).", "Our DFT code, r²SCAN DFPT Γ-point phonons with their ground state (12 atoms, 36 k-points): 15 min on 16 vCPUs (AMD EPYC).", "pydefect, finite-size charge corrections, 34 runs: 2 to 3 s each on 4 vCPUs, summing to 76 s.", "Our DFT code, HSE06 single point of the perfect supercell for the step to the valence-band top (48 atoms, 1 k-point): 15 s on 16 vCPUs (Intel Xeon).", "Our DFT code, HSE06 single point with band edges for the step to the valence-band top (12 atoms, 84 k-points): 23 s on 16 vCPUs (Intel Xeon).", "Its runs, timed or not, include those on the perfect crystal, and the semilocal search for the defect's structures."]}}